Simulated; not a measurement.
{"series": "Defects on B's site in cubic BN, at a charge of +2, as scatterers of heat", "what_changes": "the guest", "about": "These values are gathered from the members' own records, and the series may have further members that aren't given here. A pair of members is compared in the methods that have both. The methods disagree on it if two put it in opposite orders, each by more than any stated margin, and it's otherwise too close to tell if one is within that margin. Signs are counted likewise. A percentage is null where the mean size is within the margin. Agreement between methods doesn't show that they're right.", "quantities": [{"quantity": "the thermal resistivity that 1e20 defects per cm³ add at 300 K, in m K/kW", "methods_and_checks": ["Each value is from VASP's force constants in that method, our T-matrix for one defect, and phono3py's Boltzmann equation, with our own sum over the three lowest branches. HSE06 and PBEsol take part of their force constants from r²SCAN, so the three aren't independent. Scattering by free carriers is left out, and for dopants that give them the measured added resistivity is typically four times r²SCAN's. For other impurities r²SCAN's is typically off by a factor of 1.6, either way. Both missed our pass mark of 1.5. Defects nearly always lower the conductivity, so the tally of signs says little here."], "members": [{"member": "P", "r²SCAN": 0.869, "HSE06": 0.792, "PBEsol": 0.837}, {"member": "As", "r²SCAN": 1.84, "HSE06": 1.73, "PBEsol": 1.76}, {"member": "Sb", "r²SCAN": 2.2, "HSE06": 2.07, "PBEsol": 2.09}, {"member": "La", "r²SCAN": 2.92, "HSE06": 2.74, "PBEsol": 2.73}, {"member": "Ta", "r²SCAN": 2.93, "HSE06": 2.76, "PBEsol": 2.8}], "agreement": {"all methods": {"on_each_member's_sign": {"agree": 5, "disagree": 0}, "on_each_pair's_order": {"agree": 10, "disagree": 0}}, "HSE06 against r²SCAN": {"on_each_member's_sign": {"agree": 5, "disagree": 0}, "on_each_pair's_order": {"agree": 10, "disagree": 0}, "mean_difference": -0.133, "mean_absolute_difference_as_percent_of_the_mean_size": 6.2, "mean_absolute_difference_in_changes_between_members_as_percent_of_their_mean_size": 5.1}, "PBEsol against r²SCAN": {"on_each_member's_sign": {"agree": 5, "disagree": 0}, "on_each_pair's_order": {"agree": 10, "disagree": 0}, "mean_difference": -0.108, "mean_absolute_difference_as_percent_of_the_mean_size": 5.0, "mean_absolute_difference_in_changes_between_members_as_percent_of_their_mean_size": 7.0}}}, {"quantity": "the fall in the conductivity, as a mean over directions, at 300 K with 1e20 defects per cm³, in per cent", "methods_and_checks": ["Each value is from VASP's force constants in that method, our T-matrix for one defect, and phono3py's Boltzmann equation, with our own sum over the three lowest branches. HSE06 and PBEsol take part of their force constants from r²SCAN, so the three aren't independent. Scattering by free carriers is left out, and for dopants that give them the measured added resistivity is typically four times r²SCAN's. For other impurities r²SCAN's is typically off by a factor of 1.6, either way. Both missed our pass mark of 1.5. Defects nearly always lower the conductivity, so the tally of signs says little here."], "members": [{"member": "P", "r²SCAN": 40.7, "HSE06": 41.0, "PBEsol": 41.4}, {"member": "As", "r²SCAN": 59.1, "HSE06": 60.3, "PBEsol": 59.8}, {"member": "Sb", "r²SCAN": 63.4, "HSE06": 64.5, "PBEsol": 63.9}, {"member": "La", "r²SCAN": 69.7, "HSE06": 70.7, "PBEsol": 69.7}, {"member": "Ta", "r²SCAN": 69.8, "HSE06": 70.8, "PBEsol": 70.3}], "agreement": {"margin": 1.0, "all methods": {"on_each_member's_sign": {"agree": 5, "disagree": 0}, "on_each_pair's_order": {"agree": 9, "disagree": 0, "too_close_to_tell": 1}}, "HSE06 against r²SCAN": {"on_each_member's_sign": {"agree": 5, "disagree": 0}, "on_each_pair's_order": {"agree": 9, "disagree": 0, "too_close_to_tell": 1}, "mean_difference": 0.92, "mean_absolute_difference_as_percent_of_the_mean_size": 1.5, "mean_absolute_difference_in_changes_between_members_as_percent_of_their_mean_size": 2.8}, "PBEsol against r²SCAN": {"on_each_member's_sign": {"agree": 5, "disagree": 0}, "on_each_pair's_order": {"agree": 9, "disagree": 0, "too_close_to_tell": 1}, "mean_difference": 0.48, "mean_absolute_difference_as_percent_of_the_mean_size": 0.8, "mean_absolute_difference_in_changes_between_members_as_percent_of_their_mean_size": 2.3}}}, {"quantity": "the guest's mean stiffness against being moved alone, as a change in per cent from that of the atom that it replaces", "methods_and_checks": ["Each value is from VASP's force constants in that method, our T-matrix for one defect, and phono3py's Boltzmann equation, with our own sum over the three lowest branches. HSE06 and PBEsol take part of their force constants from r²SCAN, so the three aren't independent. Scattering by free carriers is left out, and for dopants that give them the measured added resistivity is typically four times r²SCAN's. For other impurities r²SCAN's is typically off by a factor of 1.6, either way. Both missed our pass mark of 1.5."], "members": [{"member": "P", "r²SCAN": 72.0, "HSE06": 67.0, "PBEsol": 64.0}, {"member": "As", "r²SCAN": 64.0, "HSE06": 59.0, "PBEsol": 55.0}, {"member": "Sb", "r²SCAN": 67.0, "HSE06": 64.0, "PBEsol": 60.0}, {"member": "La", "r²SCAN": 28.0, "HSE06": 26.0, "PBEsol": 24.0}, {"member": "Ta", "r²SCAN": 61.0, "HSE06": 55.0, "PBEsol": 56.0}], "agreement": {"margin": 2.0, "all methods": {"on_each_member's_sign": {"agree": 5, "disagree": 0}, "on_each_pair's_order": {"agree": 9, "disagree": 0, "too_close_to_tell": 1}}, "HSE06 against r²SCAN": {"on_each_member's_sign": {"agree": 5, "disagree": 0}, "on_each_pair's_order": {"agree": 10, "disagree": 0}, "mean_difference": -4.2, "mean_absolute_difference_as_percent_of_the_mean_size": 7.2, "mean_absolute_difference_in_changes_between_members_as_percent_of_their_mean_size": 10.6}, "PBEsol against r²SCAN": {"on_each_member's_sign": {"agree": 5, "disagree": 0}, "on_each_pair's_order": {"agree": 9, "disagree": 0, "too_close_to_tell": 1}, "mean_difference": -6.6, "mean_absolute_difference_as_percent_of_the_mean_size": 11.3, "mean_absolute_difference_in_changes_between_members_as_percent_of_their_mean_size": 13.8}}}]}